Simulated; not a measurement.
{"formula": "BaSrGaGe", "space_group": "Amm2", "property": "relaxed structure and formation energy", "method": {"name": "r²SCAN", "program": "dft", "known_error": "On alloys and other crystals with few anions or none in our tests, it missed measured formation enthalpies by 0.05 eV per atom and volumes by 1.5% on average. Its competing phases and elements may have used any of our builds. Put on one zero, their energies agreed within 0.13 meV per atom in nine of ten, but about one magnetic run in fifty ended in another state."}, "notes": ["A learned potential took the relaxation's first steps, and DFT finished it. No distortion of lower symmetry was looked for, except any that an order of spins or orbitals brings, so the crystal may be unstable against one.", "The hull is built from a list of measured and predicted phases of these elements, in the same method. Most of those were relaxed by a learned potential and then loosely by DFT, which in a few left the potential's cell as it was.", "The states at the Fermi level are averaged over about 0.1 eV.", "Our list of phases has no other structure of this formula, so none was compared."], "values": {"formation_energy_eV_per_atom": -0.617, "energy_above_hull_meV_per_atom": 45, "cohesive_energy_eV_per_atom": 3.25, "band_gap_eV": 0.0, "states_at_fermi_level_per_eV_per_atom": 0.42, "unenhanced_sommerfeld_coefficient_mJ_per_K2_per_mol_of_atoms": 0.99, "density_g_per_cm3": 4.69, "volume_Å3_per_atom": 32.49, "magnetic_order": "none", "dimensions_of_bonding": 3, "is_polar": true, "nearest_neighbours_Å": {"Ga–Ge": 2.65, "Sr–Ga": 3.35, "Ba–Ge": 3.41}, "neighbours": {"Ba": "4 Ge at 3.41 Å, 3 Ga (2 at 3.53 and 1 at 3.63 Å) and 6 Sr (2 at 4.05 and 4 at 4.28 Å)", "Sr": "4 Ga at 3.35 Å, 3 Ge (2 at 3.38 and 1 at 3.84 Å) and 6 Ba (2 at 4.05 and 4 at 4.28 Å)", "Ga": "2 Ge at 2.65 Å (110° apart), 4 Sr at 3.35 Å and 3 Ba (2 at 3.53 and 1 at 3.63 Å)", "Ge": "2 Ga at 2.65 Å (110° apart), 3 Sr (2 at 3.38 and 1 at 3.84 Å) and 4 Ba at 3.41 Å"}, "lowest_mixture_of_other_formulas": [{"formula": "BaSrGe", "space_group": "Pnma", "share_of_atoms": 0.375, "formation_energy_eV_per_atom": -0.663, "structure_is_by_analogy": true}, {"formula": "Ba3Ga2Ge2", "space_group": "Immm", "share_of_atoms": 0.292, "formation_energy_eV_per_atom": -0.68, "structure_is_by_analogy": true}, {"formula": "SrGa2", "space_group": "P6/mmm", "share_of_atoms": 0.188, "formation_energy_eV_per_atom": -0.602, "structure_is_from": "the Materials Project"}, {"formula": "Sr3Ga2Ge2", "space_group": "Immm", "share_of_atoms": 0.146, "formation_energy_eV_per_atom": -0.697, "structure_is_by_analogy": true}], "energy_above_that_mixture_meV_per_atom": 45}, "structure": {"cell": {"a": 4.339, "b": 4.827, "c": 12.409}, "sites": [["Ba", "2a", 0, 0, 0], ["Sr", "2b", 0.5, 0, 0.2756], ["Ga", "2a", 0, 0, 0.7076], ["Ge", "2b", 0.5, 0, 0.5848]], "relaxed_in": "r²SCAN", "before_relaxation": {"source": "a calculated one from the Alexandria database", "space_group": "Amm2", "cell": {"a": 4.378, "b": 4.845, "c": 12.464}, "sites": [["Ba", "2a", 0, 0, 0], ["Sr", "2b", 0.5, 0, 0.2763], ["Ga", "2a", 0, 0, 0.7089], ["Ge", "2b", 0.5, 0, 0.5843]]}}, "notes_on_the_results": {"notes": ["The formation energy is relative to bcc Ba, fcc Sr (ferromagnetic in r²SCAN, unlike the real metal; the moments lower that metal by about 8 meV per Sr atom), α-Ga and diamond Ge.", "No moments survive from a start with parallel spins."]}, "run_times": {"relaxation_and_ground_state": ["The learned potential PET-MAD, first guess at the structure, which DFT may not use (4 atoms): 16 s on 4 vCPUs (AMD EPYC).", "r²SCAN single point, 3 runs (4 atoms): from 8 s (240 k-points, light settings) to 13 s (80 k-points, spin-polarised) on 4 vCPUs (AMD EPYC), summing to 33 s.", "r²SCAN relaxation (4 atoms, 336 k-points, 4 steps): 21 s on 4 vCPUs (AMD EPYC).", "r²SCAN relaxation (4 atoms, 1,600 k-points, 5 steps): 20 s on 16 vCPUs (AMD EPYC).", "r²SCAN single point with band energies (4 atoms, 336 k-points, bands at 268 k-points): 22 s on 4 vCPUs (AMD EPYC).", "Together these used 11 vCPU-minutes."]}}